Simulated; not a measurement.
{"formula": "SrCa8As6", "space_group": "R-3", "property": "point defect", "of": {"defect": "Se on As's site"}, "method": {"name": "HSE06 supercell at one k-point, with the atoms held where r²SCAN+rVV10 left them after a search in PBEsol, and corrected for its size", "program": "VASP 6.6.1, with our DFT code for the band gap and the permittivities, and pydefect 0.10.1 for the correction"}, "notes": ["Charges from +1 to −1 were calculated, in a supercell of 60 atoms whose images lie 12.0 Å apart. There, at one mean-value k-point, away from Γ, VASP relaxed ten defect structures with PBEsol, and then, with r²SCAN+rVV10, the best at each charge that the defect held. A relaxation stops, often at its first step in the second functional, once it is predicted to gain under 4 meV more in the first or 8 meV in the second, and that gain is counted. One that runs out of steps may have up to 50 meV left. The size correction (after Kumagai and Oba) uses a static permittivity of 12.7 to 16.7 by axis.", "Only the nearest neighbours are listed, so longer bonds may be left out.", "A shallow level's depth isn't the hybrid's own, since the model takes its mass and permittivity from the study in r²SCAN.", "The remaining notes are on the crystal's structure and ground state.", "The gap in r²SCAN+rVV10 is typically 20 to 30% too narrow, by our tests."], "caution": "Some of these results are doubtful; see the notes after them.", "structure": {"cell": {"a": 8.282, "c": 21.805}, "sites": [["Sr", "3a", 0, 0, 0], ["Ca", "6c", 0, 0, 0.333], ["Ca", "18f", 0.0006, 0.335, 0.7816], ["As", "18f", 0.0008, 0.3375, 0.9224]], "relaxed_in": "r²SCAN+rVV10", "starting_structure": "a calculated one from the Alexandria database"}, "values": {"host_band_gap_eV": 2.05, "stable_charges": [1, 0], "further_charges_may_be_stable": true, "transition_levels": [{"charges": "+1/0", "above_valence_band_eV": 1.99, "below_conduction_band_eV": 0.06, "kind": "shallow donor"}]}, "ground_state": {"method": "r²SCAN+rVV10", "program": "our DFT code", "energy_above_hull_meV_per_atom": 20, "magnetic_order": "none"}, "notes_on_the_results": {"notes": ["VASP then ran HSE06 on two of the defect's structures and on the perfect cell, with the atoms held. Those are the states that were stable in r²SCAN or might become so, and the hybrid hasn't tested any other charge. The valence-band top is the perfect cell's highest level, moved by r²SCAN's step from its k-point to the true top, and the gap of 2.0 eV is HSE06's by our DFT code.", "As the Fermi level rises through the gap, the defect's charge goes from +1 to 0. (+1/0) is shallow: no deeper state of its electron was found, and a hydrogen-like model with a calculated band mass of 0.85 free-electron masses binds it by roughly 0.059 eV. No negative state was found to be stable in the gap.", "Counting from the valence-band top, the study from r²SCAN+rVV10's energies, in the same gap, has (+1/0) shallow, about 0.059 eV from the conduction-band bottom by a hydrogen-like model.", "At a charge of +1, it has 6 Ca at 2.88 to 3.43 Å and 1 Sr at 3.37 Å, where As had 6 Ca at 2.86 to 3.23 Å and 1 Sr at 3.27 Å.", "In HSE06 some of the charge is in a band at a charge of 0, so that state is left out.", "At a charge of −1 the extra electrons spread widely from each of the search's usual starting structures that settled in PBEsol, whose conduction band lies too low. So four distorted starting structures were relaxed again at a k-point where that band lies 0.08 eV higher. None gave a settled structure with those electrons localised in the gap. A DX centre isn't ruled out.", "These further numbers aren't settled. A state at a charge of 0 isn't counted, since some of the charge is in a band. If it is counted, then by HSE06's own states, at +1 and 0, (+1/0) lies 0.06 eV below the conduction-band bottom. The energy of so spread an electron depends on the cell. At its one k-point, the perfect crystal's lowest empty level lies 0.16 eV above the conduction-band bottom, and the electron gains up to 0.08 eV by exchange with itself."], "on_the_method": {"known_error": "Twenty donors' levels were 0.13 eV from measured ones on average, but the eight deeper than 0.1 eV were 0.3 off and the worst 1.2."}}, "run_times": {"this_property": ["Our DFT code, r²SCAN single point, 2 runs (15 atoms): 11 s (3×3×3 k-mesh) and 18 s (98 k-points) on 4 vCPUs (AMD EPYC).", "Our DFT code, r²SCAN single point with band energies, 2 runs (15 atoms, 3×3×3 k-mesh): 10 s (bands at 31 k-points) and 11 s (bands at 44 k-points) on 16 vCPUs (AMD EPYC).", "Our DFT code, r²SCAN single point with band energies (15 atoms, 3×3×3 k-mesh, bands at 7 k-points): 15 s on 4 vCPUs (AMD EPYC).", "Our DFT code, HSE06 single point with band energies (15 atoms, 3×3×3 k-mesh, bands at 4 k-points): 1.8 min on 16 vCPUs (AMD EPYC).", "Our DFT code, r²SCAN single point with band energies (15 atoms, 4×4×4 k-mesh, bands at 4 k-points): 9 s on 4 vCPUs (AMD EPYC).", "Our DFT code, r²SCAN DFPT Γ-point phonons, permittivity and Born charges with their ground state (15 atoms, 50 k-points, further k-points of its own for the field's response): 70 s on 16 vCPUs (Intel Xeon).", "pydefect, finite-size charge corrections, 10 runs: 2 s each on 4 vCPUs (AMD EPYC), summing to 20 s.", "Its runs, timed or not, include those on the perfect crystal, and the semilocal search for the defect's structures."]}}